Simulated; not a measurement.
{"material": "amorphous La₂O₃", "defect": "Cd in place of La", "method": "These results are calculated by density functional theory, in the hybrid HSE06 unless a key names another functional. The film is modelled by 6 periodic cells, with no surface, which were chosen from 9 for a low energy and a wide gap. First the learned potential PET-MAD-S 1.6 quenched them from the melt at about 400 K/ps, with springs to keep hot anions from pairing. r²SCAN then aged each by keeping whichever of over 100 local disturbances lowered it, and r²SCAN+rVV10 relaxed it to zero stress. Plain r²SCAN then relaxed its atoms once more. Each site is a random La atom of a cell. The film only relaxes about the defect, and isn't melted or annealed with it, so an impurity that was there during growth may be bonded otherwise. Our plane-wave PAW DFT code relaxed each charge at fixed volume and spin, first in r²SCAN (500 eV) from distorted starts and from the neighbouring charges' structures, and then in HSE06 (450 eV) from the best of those, at Γ. Spin–orbit coupling and zero-point motion are left out. Charged cells have Kumagai and Oba's correction, and vertical levels that of Gake et al., both in our own code, with the film's dielectric constants from perturbation theory in r²SCAN, at Γ in one to three of its cells.", "known_error": "In our tests, mostly on vacancies, H and main-group guests in oxides and nitrides, a site's thermodynamic level in HSE06 moved by 0.05 eV in VASP at the same structures (root mean square), by 0.2 in a cell four times as large, and by 0.2 with 60% more starts, which moved a mean of six sites by 0.1. Most hardly moved, and a few by 1 eV or more. Those starts moved HSE06's vertical levels by 0.4 eV, and formation energies in both HSE06 and r²SCAN by 0.2, apart from two sites in Si₃N₄. Where we compared them, HSE06's gaps of such cells lay from about 1.5 eV under measured ones (SiO₂ and AlN) to about 1 over (Nb₂O₅), so whether a level near an edge is in a real film's gap isn't settled.", "check_against_measurements": "In HSE06, eleven vertical levels in amorphous oxides were 0.9 eV from measured absorption, photoemission and detrapping energies (root mean square), which misses our bar of 0.6, though an absorption also has the attraction that these leave out. The error in a change was 1.2 eV, against 2.1 for predicting none. HSE06's thermodynamic levels in two silicate glasses failed against redox potentials in melts: under 80% of pairs were in order, and changes were worse than predicting none. A melt compensates each charge and these cells don't, and the errors follow the defect's charge, by about 1 eV for each unit.", "definitions": "A level is the Fermi level at which two relaxed charges are equal in energy, whatever barrier lies between them. A vertical level keeps the atoms of its first charge, and has no attraction between electron and hole. Each method's edges are its own highest filled and lowest empty levels of the same cell with nothing added. They can be tail states, and they and the film's own traps can lie on the miscoordinated atoms that a fast quench leaves. U is the level at which a charge gains an electron less that at which it loses one. It is given only at sites where every carrier is on or beside the defect, and the spin on the Cd changes in both steps with no bond between anions made or broken, so its mean needn't be the difference of the mean levels. A carrier counts as spread if under about half of it lies in a sphere of 15 atoms' volume. So small a cell can't hold a shallow, hydrogen-like state. A state with no unpaired electron is spin-restricted. Each method has its own state of each charge, which is the lowest that it found, except that one with a spread carrier has to be 0.7 eV lower to count, and one with a carrier trapped elsewhere 0.5 eV. Charges that weren't tried can be lower, as the film itself can trap further carriers. A bond is any contact within 0.45 Å of the covalent radii's sum that no third atom bridges at over 80°. Formation energies have the Fermi level at the method's own valence edge, and exchange atoms with hcp Cd and double hcp La. They leave out what the glass itself gained, where undoing the defect shows a gain. If the Cd held all the change, its formal valence would be the charge plus 3. An atom's spin or share is that in its Voronoi cell.", "charges_tried": ["0", "−1"], "site": "4 of 6", "place_angstrom": [1.95, 3.36, 6.98], "bonds_of_the_La_that_was_there_in_r2scan": "O at 2.31, O at 2.31, O at 2.31, O at 2.42, O at 2.55, O at 2.83 Å", "the_host_cells_atoms_by_number_of_bonds_in_r2scan": {"La": {"5": 1, "6": 29, "7": 12}, "O": {"3": 2, "4": 48, "5": 13}}, "structure_before_relaxing_made_from_the_r2scan_host": {"lattice_angstrom": [[11.757, 0.444, 0.135], [0.454, 12.668, -0.64], [0.139, -0.635, 12.331]], "positions_angstrom": {"La1": [8.71, 5.43, 1.19], "La2": [9.55, 11.95, 7.87], "La3": [7.86, 2.36, 2.75], "La4": [11.93, 8.4, 2.04], "La5": [4.25, 1.99, 0.21], "La6": [7.84, 1.66, 11.31], "La7": [10.74, 0.7, 5.07], "La8": [5.92, 7.7, 11.26], "La9": [7.96, 8.59, 8.49], "La10": [1.58, 0.22, 9.69], "La11": [5.89, 8.88, 5.01], "La12": [4.77, 3.44, 4.09], "La13": [8.48, 4.96, 9.33], "La14": [11.64, 6.86, 7.69], "La15": [9.58, 9.23, 5.08], "La16": [0.75, 4.05, 10.49], "La17": [1.77, 1.39, 3.23], "La18": [6.97, 2.6, 7.31], "La19": [8.02, 5.66, 5.15], "La20": [7.64, 12.29, 4.85], "La21": [10.27, 7.35, 11.23], "La22": [2.16, 4.77, 1.53], "La23": [5.25, -0.96, 9.1], "La24": [11.74, 10.65, 10.45], "La25": [5.3, 6.48, 2.18], "La26": [1.14, 10.42, 6.13], "La27": [3.4, 10.69, 11.77], "La28": [4.45, 4.34, 10.56], "La29": [5.99, 12.09, 1.92], "La30": [3.02, 10.23, 2.89], "La31": [3.41, 8.79, 8.27], "La32": [8.03, 10.83, 11.3], "La33": [2.44, 7.03, 4.78], "La34": [10.4, 11.67, 1.53], "La35": [8.1, 8.89, 1.88], "La36": [10.56, 2.59, 7.92], "La37": [-0.41, 4.47, 4.18], "La38": [3.42, 0.09, 6.18], "La39": [2.16, 7.85, -0.99], "La40": [11.33, 1.46, 12.9], "La41": [5.42, 6.02, 7.64], "O42": [1.22, 5.28, 5.9], "O43": [2.26, 9.37, 10.19], "O44": [12.27, 3.6, 2.28], "O45": [11.42, 0.79, 2.72], "O46": [8.13, 8.54, 11.21], "O47": [9.83, 7.42, 1.35], "O48": [8.14, 11.16, 1.25], "O49": [3.04, 2.19, 5.17], "O50": [7.15, 7.37, 3.6], "O51": [9.23, 4.46, 3.45], "O52": [9.61, 6.99, 8.87], "O53": [2.68, 3.68, -0.59], "O54": [0.21, 11.49, 8.22], "O55": [11.57, 2.82, 5.55], "O56": [4.14, 5.89, 12.44], "O57": [7.67, 10.12, 3.98], "O58": [8.8, 4.18, 7.06], "O59": [11.78, 2.26, 10.63], "O60": [3.45, 11.12, 7.32], "O61": [9.78, 4.99, 11.3], "O62": [6.14, 4.03, 8.84], "O63": [3.19, -0.22, 2.12], "O64": [0.87, 6.11, 3.08], "O65": [4.05, 6.95, 9.64], "O66": [11.14, 9.86, 0.01], "O67": [1.39, 9.01, 4.0], "O68": [4.2, 7.62, 6.37], "O69": [7.09, 7.39, 6.56], "O70": [13.69, 14.31, 7.12], "O71": [5.5, 10.52, 0.1], "O72": [5.76, 9.51, 9.17], "O73": [6.49, 4.34, 2.66], "O74": [6.12, 1.35, 4.09], "O75": [7.22, -0.28, 10.12], "O76": [0.99, 5.61, 12.44], "O77": [6.4, 1.03, 0.96], "O78": [5.87, 2.76, 11.55], "O79": [8.88, 1.02, 6.71], "O80": [3.78, -0.25, 10.81], "O81": [12.29, 7.08, 9.96], "O82": [5.61, 0.5, 7.2], "O83": [6.84, 6.63, 9.42], "O84": [1.34, 8.31, 6.98], "O85": [6.98, 7.05, 0.62], "O86": [3.42, 2.74, 2.22], "O87": [8.81, 0.43, 3.86], "O88": [9.71, -0.54, 12.38], "O89": [10.12, 6.95, 5.48], "O90": [10.69, 11.2, 5.74], "O91": [6.01, 4.39, 5.95], "O92": [0.95, -0.69, 11.87], "O93": [3.63, 5.39, 3.43], "O94": [8.66, 2.35, 9.26], "O95": [4.29, 8.31, 3.43], "O96": [7.96, 10.53, 6.83], "O97": [9.0, 3.03, 0.78], "O98": [5.02, 11.23, 4.12], "O99": [2.27, 9.46, 0.83], "O100": [10.22, 9.7, 2.94], "O101": [9.67, 10.15, 9.38], "O102": [11.62, 4.51, 8.41], "O103": [2.73, 4.11, 9.02], "O104": [1.92, 11.98, 4.32], "Cd105": [1.95, 3.36, 6.98]}}, "gap_in_hse06_ev": 4.81, "gap_in_r2scan_ev": 3.78, "levels": [{"charges": "0/−1", "above_valence_edge_in_hse06_ev": 0.83, "below_conduction_edge_in_hse06_ev": 3.98, "above_valence_edge_in_r2scan_ev": 0.12, "notes_on_hse06": ["Here the spin changes on the atoms beside the Cd, and hardly on the Cd itself."]}], "vertical_levels": [{"from_charge": "0", "to_charge": "−1", "above_valence_edge_in_hse06_ev": 2.27, "below_conduction_edge_in_hse06_ev": 2.54}], "gained_by_the_glass_itself_in_hse06_ev": 0.09, "gained_by_the_glass_itself_in_r2scan_ev": 0.09, "states_in_hse06": [{"charge": "0", "unpaired_electrons": 1, "carriers": "on or beside the defect", "lowest_of_the_charges_tried_at_fermi_levels": "below 0.83 eV", "formation_energy_in_r2scan_ev": 7.17, "bonds_of_the_added_Cd": "O at 2.14, O at 2.15, O at 2.22, O at 2.31 Å", "atoms_with_most_spin": [{"atom": "O103", "spin": 0.94, "from_the_added_atom_angstrom": 2.3, "bonds": "Cd at 2.31, La at 2.60, La at 2.60 Å"}], "other_minima": [{"uncorrected_energy_over_this_in_hse06_ev": -0.06, "unpaired_electrons": 1, "carriers": "some trapped elsewhere in the film"}], "unpaired_electrons_tried_in_either_method": [1], "starts": {"HSE06": 4, "r²SCAN": 13}, "largest_force_ev_per_angstrom": 0.012, "relaxed_positions_of_atoms_that_moved_over_0.15_angstrom": {"La2": [9.56, 12.14, 7.83], "La3": [7.63, 2.2, 2.49], "La6": [7.79, 2.05, 10.96], "La7": [10.59, 0.62, 4.97], "La13": [8.74, 5.1, 9.14], "La16": [0.42, 4.11, 10.68], "La21": [10.18, 7.48, 11.24], "La28": [4.65, 4.41, 10.65], "La29": [5.88, 11.97, 1.88], "La32": [8.08, 11.02, 11.27], "La36": [10.82, 2.7, 7.67], "O46": [8.1, 8.67, 11.06], "O51": [9.34, 4.76, 3.34], "O52": [9.7, 7.22, 8.82], "O53": [2.8, 3.84, -0.76], "O55": [11.45, 2.69, 5.34], "O59": [11.88, 2.29, 10.91], "O62": [6.66, 3.72, 9.24], "O70": [13.7, 14.7, 7.29], "O71": [5.32, 10.43, 0.11], "O74": [5.99, 1.3, 3.98], "O75": [7.14, -0.03, 10.14], "O77": [6.27, 0.91, 0.97], "O78": [5.86, 2.92, 11.85], "O79": [8.74, 0.97, 6.51], "O87": [8.72, 0.43, 3.69], "O94": [9.03, 2.04, 9.03], "O96": [7.89, 10.67, 6.86], "O97": [8.89, 3.06, 0.63], "O99": [2.15, 9.4, 0.92], "O101": [9.62, 10.37, 9.38], "O102": [11.3, 4.64, 8.64], "O103": [3.68, 4.25, 8.25], "Cd105": [2.11, 3.39, 6.78]}}, {"charge": "−1", "unpaired_electrons": 0, "lowest_of_the_charges_tried_at_fermi_levels": "above 0.83 eV", "formation_energy_in_r2scan_ev": 7.29, "correction_included_in_hse06_ev": 0.12, "bonds_of_the_added_Cd": "O at 2.16, O at 2.20, O at 2.21, O at 2.29 Å", "unpaired_electrons_tried_in_either_method": [0], "starts": {"HSE06": 1, "r²SCAN": 9}, "largest_force_ev_per_angstrom": 0.026, "relaxed_positions_of_atoms_that_moved_over_0.15_angstrom": {"La2": [9.58, 12.22, 7.84], "La3": [7.6, 2.15, 2.44], "La6": [7.84, 2.15, 10.91], "La7": [10.58, 0.6, 4.95], "La9": [7.98, 8.79, 8.41], "La13": [8.77, 5.18, 9.07], "La14": [11.83, 6.87, 7.74], "La16": [0.41, 4.09, 10.68], "La18": [7.16, 2.65, 7.27], "La23": [5.34, -0.81, 9.02], "La29": [5.89, 11.9, 1.9], "La31": [3.55, 8.87, 8.31], "La32": [8.1, 11.05, 11.25], "La36": [10.9, 2.74, 7.63], "La41": [5.28, 5.84, 7.7], "O42": [1.34, 5.18, 6.01], "O45": [11.46, 0.63, 2.7], "O46": [8.14, 8.67, 11.05], "O51": [9.36, 4.88, 3.37], "O52": [9.76, 7.3, 8.78], "O53": [2.71, 3.73, -0.77], "O55": [11.44, 2.67, 5.29], "O58": [8.93, 4.24, 6.91], "O59": [11.84, 2.27, 10.89], "O62": [6.77, 3.79, 9.23], "O68": [4.39, 7.59, 6.45], "O69": [7.65, 7.89, 6.22], "O70": [13.73, 14.71, 7.28], "O71": [5.29, 10.32, 0.19], "O74": [5.99, 1.29, 3.96], "O75": [7.19, 0.06, 10.15], "O77": [6.24, 0.84, 0.98], "O78": [5.81, 2.8, 11.73], "O79": [8.75, 0.99, 6.48], "O81": [12.37, 6.96, 10.04], "O82": [5.54, 0.69, 7.15], "O83": [6.93, 6.7, 9.13], "O84": [1.51, 8.31, 7.05], "O87": [8.73, 0.42, 3.66], "O89": [10.34, 6.94, 5.42], "O94": [9.08, 2.05, 8.97], "O96": [7.72, 10.92, 6.95], "O97": [8.9, 3.07, 0.64], "O99": [2.11, 9.4, 0.94], "O101": [9.62, 10.42, 9.36], "O102": [11.32, 4.67, 8.63], "O103": [3.75, 4.28, 8.38], "Cd105": [2.35, 3.47, 6.95]}}]}